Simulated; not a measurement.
{"formula": "Hf4ZrZn5", "space_group": "P4/mmm", "property": "orbital make-up of the electronic states", "method": {"name": "r²SCAN, with Löwdin's projections of the states", "program": "our DFT code", "known_error": "In our tests on 61 crystals, our DFT code and VASP agreed within 0.05 eV on a centre and 1 point on a share nine times in ten, but another choice of orbitals often changes a share by 10 to 60% of itself, and typically moves a centre by 0.1 eV, or by 0.3 for an early metal's d and 0.7 for a metal's p."}, "notes": ["Our DFT code projects the states on free atoms' orbitals, made orthogonal by Löwdin's method, and our own script averages over energy, so counts and shares are approximate.", "A shell's centre is the mean energy of the middle 80% of its filled states, over all its element's atoms, and its marks are the means around their 10% and 90% points. Its count includes its share of the bonds, so a formally empty shell has one too.", "In our tests against measurement (in arXiv:1505.05245 and arXiv:2007.11150), r²SCAN put the d states of Zn and Cd 1.6 to 3.2 eV too high.", "Energies are from the Fermi level, and states are counted down to −17 eV. A shell may have gaps between its marks, so its centre is a mean and needn't be a level. Weight in a distant band can pull a mark far out, and the centre too.", "Densities of states are of both spins, and are converged to about 5%, except beside narrow peaks and in dips. Those at the Fermi level are averaged over about 0.1 eV, so beside a steep edge they take in its tail.", "The rest of the states lies in shells that aren't named, such as most elements' outer s, or in no orbital, as between the atoms. Most metals' empty p shells aren't projected on, so their neighbours' counts and shares take in part of that weight.", "These states are calculated without spin–orbit coupling, which would split Hf 5d."], "values": {"filled_shells": {"Hf 5d": {"electrons_per_atom": 3.6, "centre_eV": -1.98, "lower_mark_eV": -5.5, "upper_mark_eV": -0.4}, "Zr 4d": {"electrons_per_atom": 3.5, "centre_eV": -1.71, "lower_mark_eV": -5.0, "upper_mark_eV": -0.4}, "Zn 3d": {"electrons_per_atom": 9.9, "centre_eV": -7.4, "lower_mark_eV": -7.6, "upper_mark_eV": -7.2}}, "states_at_the_fermi_level_per_eV_per_atom": 0.21, "mean_states_per_eV_per_atom_in_ranges_from_the_fermi_level": {"−1.5 to 0 eV": 0.71, "−0.3 to 0 eV": 0.42, "0 to 0.3 eV": 0.14, "0 to 1.5 eV": 0.59}, "shares_at_the_fermi_level_percent": {"Hf 5d": 64, "Zr 4d": 16, "Zn 3d": 1, "the rest": 19}, "states_at_the_fermi_level_per_eV_per_atom_of_its_element": {"Hf 5d": 0.33, "Zr 4d": 0.33, "Zn 3d": 0.006}}, "structure": {"cell": {"a": 3.288, "c": 16.442}, "sites": [["Hf", "2g", 0, 0, 0.2017], ["Hf", "2g", 0, 0, 0.4007], ["Zr", "1a", 0, 0, 0], ["Zn", "1d", 0.5, 0.5, 0.5], ["Zn", "2h", 0.5, 0.5, 0.1037], ["Zn", "2h", 0.5, 0.5, 0.3012]], "relaxed_in": "r²SCAN", "starting_structure": "a calculated one from the Alexandria database"}, "ground_state": {"method": "r²SCAN", "program": "our DFT code", "energy_above_hull_meV_per_atom": 18, "magnetic_order": "none"}, "notes_on_the_results": {"notes": ["Within 1.5 eV of the Fermi level the density of states, per eV and atom and averaged over about 0.1 eV, is highest (1.34) at −0.70 eV. It stays above half of that from −0.93 to −0.33 eV. Within 1.5 eV of the Fermi level it is lowest (0.12) at +0.15 eV."]}, "run_times": {"this_property": ["Our DFT code, r²SCAN single point with density of states (10 atoms, 363 k-points, 1,600-point k-mesh for the density of states): 20 s on 16 vCPUs (AMD EPYC)."]}}